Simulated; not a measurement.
{"formula": "SeO2", "space_group": "P4_2/mbc", "property": "relaxed structure and ground state", "method": {"name": "revPBE", "program": "dft", "in_general": "The crystal is relaxed with density functional theory in a plane-wave PAW code, using revPBE, a GGA functional, with spin. DFT starts from a learned potential's guess (PET-MAD or PET-OMat) where that lies near the starting structure, and from the starting structure too where the guess goes far. A few collinear magnetic orders are tried wherever a moment survives, and the relaxation keeps the starting symmetry unless such an order lowers it. All this is at 0 K, for perfectly ordered crystals, without zero-point energy, spin–orbit coupling, a Hubbard U or long-range dispersion forces."}, "caution": "Some of these results are doubtful; see the notes after them.", "structure": {"cell": {"a": 9.424, "c": 5.312}, "sites": [["Se", "8h", 0.1348, 0.22, 0], ["O", "8g", 0.3565, 0.8565, 0.25], ["O", "8h", 0.0356, 0.8111, 0]], "relaxed_in": "revPBE", "starting_structure": "a measured one from the Crystallography Open Database", "before_relaxation": {"space_group": "P4_2/mbc", "cell": {"a": 8.362, "c": 5.061}, "sites": [["Se", "8h", 0.1337, 0.2102, 0], ["O", "8g", 0.362, 0.862, 0.25], ["O", "8h", 0.0571, 0.8249, 0]]}}, "values": {"volume_Å3_per_atom": 19.66, "density_g_per_cm3": 3.12, "formation_energy_eV_per_atom": -0.559, "band_gap_eV": 3.4, "least_direct_gap_eV": 3.62, "magnetic_order": "none"}, "measured": ["Measured at 286 K: a = 8.362 Å and c = 5.061 Å (Ståhl et al., Zeitschrift für Kristallographie 202, 99, 1992; COD 9008418). The relaxed volume is 33.3% larger. In the measured cell, the relaxed fractional coordinates put every atom within 0.22 Å of its measured place. One Se atom's 3 nearest O in the measured crystal lie at a mean of 1.74 Å, and in the relaxed one the same atoms lie at a mean of 1.78 Å. Either the calculation or the measurement may be at fault, since published coordinates are often much less sure than the cell."], "notes_on_the_results": {"notes": ["Relaxed SeO₂: space group P4_2/mbc, 24 atoms in the primitive cell, 19.66 Å³ per atom, 3.12 g/cm³", "Neighbours: Se has 3 O (1 at 1.63 and 2 at 1.85 Å) [SeO₃ trigonal pyramid]. O1 has 2 Se at 1.85 Å (125° apart). O2 has 1 Se at 1.63 Å.", "The strongest bonds, judged by their lengths, form chains, and the shortest contact between those is Se–O at 3.21 Å.", "Formation energy: −0.559 eV per atom, from trigonal Se (space group P3_121) and O₂ molecules.", "Magnetism: no moments survive from a start with parallel spins.", "Band gap (revPBE): 3.40 eV, indirect, from Z to M. The least direct gap is 3.62 eV, at M."], "on_the_method": {"caveats": ["Its layers, chains or molecules are all but unbound in this functional, so its volume probably depends on where the relaxation stopped."]}}, "run_times": {"this_calculation": ["revPBE single point (24 atoms, 24 k-points, spin-polarised): 15 s on 4 vCPUs (AMD EPYC).", "revPBE relaxation, 2 runs (24 atoms, 24 k-points): 14 s (2 steps) and 37 s (12 steps) on 4 vCPUs (AMD EPYC).", "revPBE relaxation (24 atoms, 80 k-points, 2 steps): 6 s on 16 vCPUs (AMD EPYC).", "revPBE single point with band energies, 2 runs (24 atoms, 24 k-points): 12 s (bands at 6 k-points) and 24 s (bands at 25 k-points) on 4 vCPUs (AMD EPYC).", "Together these used 8.4 vCPU-minutes."]}}